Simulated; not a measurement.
{"formula": "La6Au2N", "space_group": "P2_1/c", "property": "plasma frequency and Fermi velocity", "method": {"name": "r²SCAN", "program": "The DFT code and BoltzTraP2 26.3.1", "known_error": "In our tests on 28 metals, its plasma frequencies missed the measured ones by 13% in the median and were mostly too high, most of all in the magnets Fe and FeSn, at 1.7 and 2.6 times the measured."}, "notes": ["BoltzTraP2 interpolated the bands from 2176 irreducible k-points. The sums over the Fermi surface are at 300 K, without spin–orbit coupling. The plasma frequency is Drude's, unscreened. All electrons are taken to have one mean free path λ, which isn't calculated. Correlations that make electrons heavier are left out.", "These are the figures of the magnetic order that is given, and can change much with that order."], "caution": "The crystal's structure or ground state is in some doubt; see the notes after the results.", "structure": {"cell": {"a": 6.861, "b": 7.472, "c": 12.498, "beta": 123.3}, "sites": [["La", "4e", 0.1129, 0.0251, 0.2366], ["La", "4e", 0.2301, 0.706, 0.0563], ["La", "4e", 0.3635, 0.1781, 0.0554], ["Au", "4e", 0.3025, 0.0956, 0.7445], ["N", "2a", 0, 0, 0]], "relaxed_in": "r²SCAN", "starting_structure": "a calculated one from the Alexandria database"}, "values": {"plasma_frequency_eV": 1.74, "rms_fermi_velocity_1e5_m_per_s": 2.04, "resistivity_times_mean_free_path_1e-16_ohm_m2": 35.4, "lowest_plasma_frequency_eV": 1.58, "highest_plasma_frequency_eV": 1.82, "resistivity_times_mean_free_path_along_best_axis_1e-16_ohm_m2": 32.3, "resistivity_times_mean_free_path_along_worst_axis_1e-16_ohm_m2": 41.4, "spin_polarisation_of_current_percent": -7}, "ground_state": {"method": "r²SCAN", "program": "dft", "energy_above_hull_meV_per_atom": 20, "magnetic_order": "ferromagnetic", "kind_of_order_is_decided_in_this_method": false}, "notes_on_the_results": {"notes": ["The plasma frequency is 1.58 eV at 19° from c and 1.82 across that direction, with a root mean square of 1.74.", "The resistivity times λ is 32.3 × 10⁻¹⁶ Ω m² along b, 33.6 at 22° from the normal to the bc plane and 41.4 at 3° from [10−1], with a harmonic mean of 35.4.", "The mean plasma frequency is 1.19 eV for the majority spin and 1.27 eV for the minority spin, which add in squares. In these sums the two spins have 0.43 and 0.40 states per eV and atom, with root-mean-square velocities of 1.93 and 2.15 × 10⁵ m/s. With one relaxation time, the current's spin polarisation is 7%, in favour of the minority spin.", "The remaining notes are on the crystal's structure and ground state.", "The magnetic order is undecided, since a rougher run with opposed spins, which are slight within the atomic spheres, ended near or below parallel spins and wasn't followed up. DFT often gives a metal weak moments that the real one lacks, so this one's may not be real."]}, "run_times": {"this_property": ["r²SCAN single point with band energies, 13 runs (18 atoms, 180 k-points, spin-polarised): from 3.5 min (bands at 123 k-points) to 5.1 min (bands at 544 k-points) on 16 vCPUs, summing to 58 min.", "BoltzTraP2, band interpolation and Boltzmann transport, 5 runs (18 atoms): from 3 s (23 bands, 48 irreducible k-points) to 28 s (25 bands, 2,176 irreducible k-points) on 4 vCPUs (AMD EPYC), summing to 43 s.", "Together these used 16 vCPU-hours."]}}